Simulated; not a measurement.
{"subject": "Diffusion of one Al adatom on θ-TaN(0001), with a full layer of NH in the places of the next N", "series": ["Adatoms on θ-TaN(0001), with a full layer of NH in the places of the next N, in which the adatom changes"], "substrate": "The cell has Ta₄₈H₁₂N₄₈ and one adatom, in 10.15 × 10.15 Å at 120°, and is 26.4 Å high. The slab was cut from the bulk crystal, with 7 atomic layers, and Ta outermost on both sides before its top was covered. The lowest 3 are held at the bulk's places. Its lattice constants are r²SCAN+rVV10's. θ-TaN has the structure of WC, and isn't the usual hexagonal phase, ε. Barrier films are mostly cubic or amorphous. The full, ordered layer is an idealised ending. The clean slab was relaxed in each semilocal method, also from one random shake, which found nothing lower by over 0.02 eV.", "method": {"rev-vdW-DF2": "Plane-wave PAW in the DFT code, with a cutoff of 510 eV (the middle of a smooth one), 3 × 3 k-points centred on Γ, Gaussian smearing of 0.15 eV extrapolated to zero, and a dipole correction. Spin is collinear, with a free moment. Each site and saddle is converged to 0.03 eV/Å on DFT's own forces, and each saddle's DFT curvature along its path is negative or nearly zero, unless a doubt says otherwise. Forces had an SCF tolerance of 1e-6 eV an atom, which is looser than the default. Each energy had the default, and the program's search for lower electronic states. In a magnetic slab that search keeps the order of the slab's moments.", "r²SCAN+rVV10": "Converged in the same way in the same cell, with a cutoff of 510 eV. Its points began at rev-vdW-DF2's, and it had no search of its own for other sites or paths.", "RPBE": "Converged in the same way in the same cell, with a cutoff of 510 eV. Its points began at rev-vdW-DF2's, and it had no search of its own for other sites or paths.", "search": "The learned potential PET-MAD-S v1.6.0 and then PET-OMat-S v1.0.0, corrected to this case's 11 rev-vdW-DF2 points, proposed the structures. From 6 unlike places it found 2 sites and traced 1 path between sites. Exchange with the surface's atoms isn't covered. Every energy here is DFT's, but which sites a saddle joins, and the stability of each point in other directions, rest on that corrected potential. Two uncorrected potentials also relaxed starts on and between the surface's caps, and gave no new low site.", "left_out": "The energies have no zero-point or thermal part, and no spin–orbit coupling. The cell is neutral, and the surface has no defects but those named."}, "known_errors": ["Against 87 measured barriers on flat faces, mostly of metals, r²SCAN+rVV10's median error is 26% (0.08 eV), more often too high than too low, which misses our mark of 20%. Between cases that share an adatom or a substrate and differ by over 0.1 eV, it has the right order in 169 of 186 pairs, with a mean error of 47% of the mean difference. The measurements have errors too, and those of different laboratories sometimes differ severalfold. Only 9 of them aren't on metals (Ge(001), Si(001), TiO2(110), graphene), and there the median error is 31% (0.09 eV), or 26% in PBEsol.", "Against 26 measured adsorption energies of metal atoms, nearly all on metals, r²SCAN+rVV10's median error is 26% (0.53 eV; always guessing the measured median gives 15%), and it binds too strongly in 21. That misses our mark of 10%.", "A harder search from other starts, begun on another potential, was made for 19 random cases of this sort (4 slower ones, on the less symmetric faces above all, had not ended, and may do worse). It changed 1 of 18 barriers by over 0.03 eV (+0.12 eV), and 3 more had a value in only one of the searches. Rearranged structures are only met by chance, and it met one over 0.1 eV below the usual search's lowest in 4 of those cases. In one its lowest site was 0.1 eV (3%) lower.", "Thicker or wider slabs of this sort weren't tried with an adatom."], "meanings": "An adsorption energy is from the clean slab and the free atom, and is negative where the atom binds. A barrier for hopping is the highest saddle on the lowest route that was found from the adatom's lowest site to a copy of it, less that site's energy. A structure counts as rearranged, and not as a site, if an atom of the slab has left its place, or if the adatom lies over 2 Å below where it would touch the slab from above (by covalent radii). Hydrogen isn't counted in that height, and at a site the hydrogens may have turned, and one may have left its atom, by up to 4.2 Å.", "doubts": ["Some of these results are doubtful; see the notes after them."], "energies_eV": {"barrier for hopping, in the easiest direction": {"rev-vdW-DF2": 0.733, "r²SCAN+rVV10": 1.035, "RPBE": 0.728}, "adsorption energy at the search's lowest site, which is only metastable": {"rev-vdW-DF2": -3.5, "r²SCAN+rVV10": -4.017, "RPBE": -2.963}, "adsorption energy in a structure with a surface bond to H opened": {"rev-vdW-DF2": -4.363, "r²SCAN+rVV10": -4.871, "RPBE": -3.903}}, "agreement_between_methods": ["The barrier for hopping spans 0.307 eV among these 3 methods, or 37% of their mean size.", "The adsorption energy spans 1.054 eV among these 3 methods, or 30% of their mean size.", "The adsorption energy in a structure with a surface bond to H opened spans 0.968 eV among these 3 methods, or 22% of their mean size.", "They agree on the sign of each energy that more than one of them gives."], "rates_per_second": {"about": "At 25, 100, 250 and 400 °C, for crossing one copy of that saddle from the site that its barrier counts from, by transition-state theory with no tunnelling or recrossing. The prefactors haven't been checked against measurements, and an error of 0.1 eV in a barrier changes a rate 49-fold at 25 °C and 5.6-fold at 400 °C.", "hopping, in the easiest direction": {"prefactor": "6.2e12, 7.8e12, 1.1e13, 1.4e13 (assumed to be kT/h, so these rates may be tenfold off or more)", "rev-vdW-DF2": "2.5e0, 9.8e2, 9.5e5, 4.6e7", "r²SCAN+rVV10": "2.0e-5, 8.2e-2, 1.2e3, 2.5e5", "RPBE": "3.1e0, 1.1e3, 1.1e6, 5.0e7", "fastest_over_slowest": "1.5e5, 1.4e4, 9.1e2, 2.0e2"}}, "routes_in_rev-vdW-DF2": {"barrier for hopping, in the easiest direction": "Routes of this height span the whole plane. On the corrected potential one of them has 1 move, of 2.9 Å, and advances by (0.0, -2.9) Å."}, "sites_and_saddles_in_rev-vdW-DF2": {"lowest site": {"nearest_neighbours_A": "3 N at 1.91, 3 H at 2.40, 3 Ta at 2.93", "height_over_the_clean_slab's_outermost_atom_A": 0.13, "most_displaced_atom_of_the_slab": "H, by 0.71 Å", "adatom's_Bader_charge_e": 1.58, "adatom's_Hirshfeld_moment_muB": 0.5, "cell's_moment_muB": 0.72, "change_in_the_work_function_eV": 0.2, "atoms_around_the_adatom_A": "Al 0.00 0.00 0.00; N 1.64 0.00 -0.99; N -0.82 -1.42 -0.99; N -0.82 1.42 -0.99; H -1.19 2.06 -0.28; H 2.38 0.00 -0.28; H -1.19 -2.06 -0.28; Ta 0.86 -1.48 -2.38; Ta 0.86 1.48 -2.38; Ta -1.71 0.00 -2.38; H 1.70 -2.94 -0.12; H -3.40 0.00 -0.12; H 1.70 2.94 -0.12; N 1.70 -2.95 -1.14; N 1.70 2.95 -1.14; N -3.40 0.00 -1.14; Ta 3.38 0.00 -2.40; Ta -1.69 -2.93 -2.40; Ta -1.69 2.93 -2.40"}, "saddle of the hop": {"energy_over_the_lowest_site_eV": 0.733, "nearest_neighbours_A": "1 N at 2.14, 1 N at 2.15, 1 N at 2.22, 1 H at 2.26, 1 H at 2.27, 1 H at 2.28, 1 Ta at 2.69", "height_over_the_clean_slab's_outermost_atom_A": 0.43, "most_displaced_atom_of_the_slab": "H, by 0.56 Å", "adatom's_Bader_charge_e": 1.0, "adatom's_Hirshfeld_moment_muB": 0.0, "change_in_the_work_function_eV": 0.66, "adatom's_rough_share_of_the_motion_along_the_path": 0.32, "atoms_around_the_adatom_A": "Al 0.00 0.00 0.00; N 0.79 1.45 -1.35; N 0.79 -1.48 -1.35; N -1.76 -0.01 -1.36; H 1.02 1.96 -0.48; H 0.99 -1.98 -0.48; H -2.23 -0.03 -0.45; Ta -0.06 -0.01 -2.69; H 3.34 -0.01 -0.43; H -1.76 2.93 -0.43; H -1.76 -2.96 -0.43; N 3.34 -0.01 -1.45; N -1.76 2.93 -1.45; N -1.76 -2.96 -1.45; Ta 2.48 1.44 -2.69; Ta 2.47 -1.47 -2.69; Ta -0.07 2.91 -2.70; Ta -0.07 -2.94 -2.70; Ta -2.59 1.46 -2.70; Ta -2.59 -1.48 -2.70"}, "structure with a surface bond to H opened": {"found": "Apart from the search, by a relaxation that began with the atom inside such a bond. Here one N–H bond has gone from 1.02 to 3.08 Å, with that H 1.59 Å from the adatom. Any other method relaxed this structure.", "nearest_neighbours_A": "1 H at 1.59, 1 N at 1.84, 2 N at 1.93, 2 H at 2.40, 2 Ta at 2.83, 1 Ta at 2.96", "height_over_the_clean_slab's_outermost_atom_A": 0.03, "most_displaced_atom_of_the_slab": "H, by 2.29 Å, with its neighbours 1 Al at 1.59 Å", "adatom's_Hirshfeld_moment_muB": 0.0, "atoms_around_the_adatom_A": "Al 0.00 0.00 0.00; H 0.04 -0.07 1.59; N -0.76 1.32 -1.03; N 1.71 -0.13 -0.90; N -0.74 -1.54 -0.90; H -1.07 -2.14 -0.13; H 2.39 -0.14 -0.13; Ta 0.93 1.34 -2.31; Ta -1.63 -0.14 -2.31; Ta 0.94 -1.63 -2.28; H 1.76 2.79 -0.03; H -3.30 -0.13 -0.03; N 1.79 2.80 -1.06; N -3.32 -0.15 -1.06; H 1.78 -3.09 -0.02; N 1.79 -3.10 -1.04; Ta -1.59 2.75 -2.27; N -0.76 1.31 -3.78; Ta 3.46 -0.15 -2.30; Ta -1.60 -3.07 -2.30; N 1.77 -0.15 -3.77; N -0.76 -1.61 -3.77"}}, "clean_surface": {"work_function_eV": {"rev-vdW-DF2": 3.18, "r²SCAN+rVV10": 2.89, "RPBE": 2.87}, "top_layer's_d_band_centre_from_the_Fermi_level_eV": {"rev-vdW-DF2": {"Ta": 2.07}}, "largest_Hirshfeld_moment_of_an_atom_muB": {"rev-vdW-DF2": 0.0, "r²SCAN+rVV10": 0.32, "RPBE": 0.0}}, "free_atom": {"moment_muB": {"rev-vdW-DF2": 1.0, "r²SCAN+rVV10": 1.0, "RPBE": 1.0}}, "notes_on_the_results": {"doubts": ["The search's lowest site opens no bond of the surface's caps. A separate start, with the atom inside one of the surface's bonds to H, ended with one N–H bond open, 0.86 eV lower in rev-vdW-DF2. So any barriers are those of a metastable adatom, and the barrier to that reaction wasn't calculated.", "For the lowest site, saddle of the hop and clean slab, the program warned in r²SCAN+rVV10 that a lower magnetic order may exist.", "For the saddle of the hop, the program warned in r²SCAN+rVV10 that it couldn't confirm the electronic state as the lowest.", "The clean slab is magnetic in r²SCAN+rVV10 (up to 0.32 μB on an atom), but not in rev-vdW-DF2 and RPBE. That magnetism may be an error of the functional, which its values then carry."]}, "run_times": ["r²SCAN+rVV10 relaxation of a clean slab (108 atoms): 7,607 s on 16 vCPUs (AMD EPYC).", "rev-vdW-DF2 relaxation of a clean slab, 2 runs (108 atoms): 105 to 492 s each on 16 vCPUs (AMD EPYC).", "search for sites and paths on the learned potential PET-MAD-S v1.6.0 (109 atoms): 176 s on 8 vCPUs (AMD EPYC).", "rev-vdW-DF2 single points that steer the search in the DFT code, 2 runs (109 atoms): 66 to 630 s each on 16 vCPUs (AMD EPYC, AMD EPYC 9755).", "search for sites and paths on the learned potential PET-OMat-S v1.0.0, corrected to the DFT points so far, 2 runs (109 atoms): 142 to 320 s each on 8 vCPUs (AMD EPYC).", "rev-vdW-DF2 points that settle a minimum, and its search for lower states, in the DFT code (109 atoms): 1,579 s on 16 vCPUs (AMD EPYC).", "rev-vdW-DF2 points that settle a saddle, and its search for lower states, in the DFT code (109 atoms): 2,406 s on 16 vCPUs (Intel Xeon).", "search for sites between the caps, on the learned potential PET-MAD-S v1.6.0 (109 atoms): 82 s on 16 vCPUs (AMD EPYC).", "search for sites between the caps, on the learned potential PET-OMat-S v1.0.0 (109 atoms): 46 s on 16 vCPUs (Intel Xeon).", "rev-vdW-DF2 single point of a clean slab, with the search for lower states, in the DFT code (108 atoms): 520 s on 16 vCPUs (AMD EPYC).", "rev-vdW-DF2 states of a free atom in the DFT code (1 atoms): 164 s on 8 vCPUs (AMD EPYC).", "rev-vdW-DF2 points that settle a minimum, and its search for lower states, in the DFT code (109 atoms): 178 s on one H100.", "r²SCAN+rVV10 points that settle a minimum, and its search for lower states, in the DFT code (109 atoms): 201 s on one H100.", "RPBE relaxation of a clean slab, 2 runs (108 atoms): 105 to 1,161 s each on 16 vCPUs (AMD EPYC).", "RPBE points that settle a minimum, and its search for lower states, in the DFT code (109 atoms): 46 s on one H100.", "r²SCAN+rVV10 single point of a clean slab, with the search for lower states, in the DFT code (108 atoms): 3,255 s on 16 vCPUs (AMD EPYC).", "r²SCAN+rVV10 states of a free atom in the DFT code (1 atoms): 249 s on 8 vCPUs (AMD EPYC).", "r²SCAN+rVV10 points that settle a minimum, and its search for lower states, in the DFT code (109 atoms): 2,992 s on 32 vCPUs (AMD EPYC).", "r²SCAN+rVV10 points that settle a saddle, and its search for lower states, in the DFT code (109 atoms): 5,247 s on 32 vCPUs (AMD EPYC 9755).", "RPBE single point of a clean slab, with the search for lower states, in the DFT code (108 atoms): 1,010 s on 16 vCPUs (AMD EPYC).", "RPBE states of a free atom in the DFT code (1 atoms): 42 s on 8 vCPUs (AMD EPYC).", "RPBE points that settle a minimum, and its search for lower states, in the DFT code (109 atoms): 450 s on 16 vCPUs (AMD EPYC).", "RPBE points that settle a saddle, and its search for lower states, in the DFT code (109 atoms): 3,229 s on 16 vCPUs (Intel Xeon)."]}